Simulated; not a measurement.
{"formula": "RuSn6Bi2", "space_group": "P-62m", "property": "Mössbauer parameters", "of": {"nucleus": "99Ru"}, "method": {"name": "r²SCAN+rVV10", "program": "dft", "known_error": "In our tests its isomer shifts missed 11 measured ones by 0.06 mm/s on average, of a range of 1.9."}, "notes": ["The parameters are for atoms at rest. Velocities are for the γ ray of 89.4 keV. The coupling is eQVzz, for the excited level's tabulated quadrupole moment Q of +231 mb (Stone, IAEA, INDC(NDS)-0833, 2021).", "The isomer shift is against Ru metal, from the density at the nucleus by a straight line that is fitted to the measured shifts of 11 sites. Four of those are complex ions, which we calculated in salts of our own choice. We haven't compared this nucleus's calculated couplings with measured ones.", "Spin–orbit coupling is left out, which can move the gradients at and beside Sn and Bi. In our tests it moved some heavy elements' by next to nothing, and Bi's in Bi₂Se₃ by over half."], "values": {"sites": {"Ru": {"isomer_shift_mm_per_s": -0.59, "quadrupole_coupling_mm_per_s": -0.05, "Vzz_1e21_V_per_m2": -0.59, "asymmetry": 0, "Vzz_axis": "along c"}}}, "structure": {"cell": {"a": 8.112, "c": 4.158}, "sites": [["Ru", "1a", 0, 0, 0], ["Sn", "3f", 0.3468, 0, 0], ["Sn", "3g", 0.7706, 0, 0.5], ["Bi", "2d", "1/3", "2/3", 0.5]], "relaxed_in": "r²SCAN+rVV10", "starting_structure": "a calculated one from the Alexandria database"}, "ground_state": {"method": "r²SCAN+rVV10", "program": "dft", "energy_above_hull_meV_per_atom": 119, "magnetic_order": "none"}, "notes_on_the_results": {"notes": ["By Löwdin's projections, Ru's d orbitals hold 7.61 electrons, and dxy + dx²−y² − (dxz + dyz)/2 − dz² is −0.01, with z along the axis of Vzz. These counts move charge from anions to cations, so they compare only between sites with like neighbours, and to about 0.03 electron. A positive imbalance makes Vzz more positive, but uneven p orbitals, which aren't counted, often outweigh it."]}, "run_times": {"this_property": ["r²SCAN+rVV10 single point with electric field gradients, 2 runs (9 atoms): 9 s (960 k-points) and 18 s (2,000 k-points) on 16 vCPUs (AMD EPYC).", "r²SCAN+rVV10 single point (9 atoms, 432 k-points): 53 s on 4 vCPUs (Intel Xeon).", "Together these used 11 vCPU-minutes."]}}